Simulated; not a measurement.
{"formula": "BiCuOSe", "space_group": "P4/nmm", "property": "sound speeds, the Debye temperature, and rough estimates of the thermal conductivity", "method": {"name": "Christoffel's equation for sound, starting from the crystal as relaxed in BLYP", "program": "dft", "run_in": "BLYP", "by_quantity": ["Debye temperature, longitudinal speed of sound, transverse speed of sound: BLYP, from the elastic constants"], "in_general": "The elastic constants, from strained cells in the ground state's own method, give the speeds and the Debye temperature. Cahill's model gives the conductivity of a glass, and Slack's formula a rough one for the crystal, with no scattering calculated and the anharmonicity guessed from Poisson's ratio. In our test on 51 measured crystals, with r²SCAN's elastic constants, Slack's was typically off by a factor of 2.6, either way. The ground state's own program gives the stresses. Our own scripts fit the elastic constants to them, and apply the published formulas."}, "caution": "Some of these results are doubtful; see the notes after them.", "values": {"longitudinal_sound_speed_of_a_polycrystal_in_km/s": 3.09, "shear_sound_speed_of_a_polycrystal_in_km/s": 1.24, "Debye_mean_of_the_sound_speeds_in_km/s": 1.17, "highest_sound_speed_in_any_direction_in_km/s": 3.77, "lowest_sound_speed_in_any_direction_in_km/s": 0.54, "acoustic_impedance_of_a_polycrystal_in_MRayl": 24.6, "Debye_temperature_from_the_elastic_constants_in_K": 131, "least_lattice_thermal_conductivity_at_300_K_by_Cahill's_model_in_W/(m_K)": 0.42, "lattice_thermal_conductivity_at_300_K_by_Slack's_formula_in_W/(m_K)": null}, "structure": {"origin_choice": 2, "cell": {"a": 4.023, "c": 9.449}, "sites": [["Bi", "2c", 0.25, 0.25, 0.3655], ["Cu", "2a", 0.75, 0.25, 0], ["O", "2b", 0.75, 0.25, 0.5], ["Se", "2c", 0.25, 0.25, 0.8292]], "relaxed_in": "BLYP", "starting_structure": "a calculated one from the Materials Project"}, "notes_on_the_results": {"notes": ["Sound, from the elastic constants by the DFT code's BLYP: in a polycrystal 3.09 km/s lengthwise and 1.24 in shear, from a bulk modulus of 59.8 GPa, a shear modulus of 12.2 GPa and a density of 7.98 g/cm³. Its acoustic impedance is 24.6 MRayl.", "The three waves' speeds in km/s are 3.77, 1.90 and 0.54 along a; 3.19, 0.54 and 0.54 along c. Over all directions they range from 0.54 to 3.77.", "Debye temperature: 131 K, from a mean speed of 1.17 km/s, which is over the single crystal's directions and weights the slowest waves most.", "Cahill's model gives 0.42 W/(m K) at 300 K for the conductivity that its lattice would have as a glass, which is roughly the least that it could have.", "In BLYP it is a metal, whose electrons carry and scatter heat, so Slack's estimate is left out.", "A strain moves atoms by up to 0.09 Å, so a constant may depend on the strain's size."]}, "run_times": {"this_calculation": ["BLYP relaxation in a fixed cell for the elastic constants, 5 runs (8 atoms, 2,023 k-points): from 15 s (3 steps) to 3.3 min (8 steps) on 16 vCPUs (AMD EPYC), summing to 6.1 min.", "BLYP single point for the elastic constants (8 atoms, 2,023 k-points): 21 s on 4 vCPUs (AMD EPYC).", "Together these used 99 vCPU-minutes."]}}